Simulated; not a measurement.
{"property": "XPS core-level shifts at a defect", "host": "bixbyite Y₂O₃", "formula": "Y2O3", "space_group": "Ia-3", "defect": "a vacancy of O next to an interstitial H", "symbol": "v_O–H_i(-1)", "charge": -1, "series": ["Core-level shifts of the host's atoms around an interstitial guest next to a vacancy of O in bixbyite Y₂O₃"], "method": "Every value is calculated by DFT, and not measured, in the plane-wave PAW program VASP 6.6.1. The cell has 160 sites, on a lattice from r²SCAN in our DFT code, with one mean-value k-point, a cutoff of 410 eV and the PAW files H, O and Y_sv. The start is the lowest state of this charge in an earlier search of many sites, shapes and spins, in r²SCAN and HSE06. Its relaxation is in the meta-GGA r²SCAN, as a closed shell. That state's bonds, charges and core levels are used to choose at most three atoms, within 5.5 Å of the defect. On that structure, r²SCAN, the screened hybrid HSE06 and the GGA PBEsol give each one's binding energy as the difference of two total energies (ΔSCF), without and with a whole core hole. Its electron leaves the cell, the valence electrons relax, and the atoms and the other core electrons are held. The hole has no spin, and there is no spin–orbit coupling. Such an energy holds a constant of the PAW file, so only its shift is given, from a reference in the same supercell. Our own code aligns each cell with the perfect one by its far atoms' core levels, and takes out the potential of a charged defect's images, as Kumagai and Oba's point charges (Phys. Rev. B 89, 195205) in the crystal's calculated static permittivity. Bader charges are from critic2, with the smooth valence density summed in the whole density's basins, so they can differ from all-electron ones. The warm-ups start from neutral atoms' density, which in a charged cell draws a harmless warning from VASP's mixer (BRMIX).", "definitions": "A positive shift is to a higher binding energy. It's that between two peaks of one sample, with one Fermi level, in the limit of few defects. A defect that moves the Fermi level also moves all the peaks together, which isn't counted. A charged defect's own potential is counted, with no screening by free carriers or by a nearby defect of the other sign. The initial-state part is from the Kohn–Sham core level in the ground state, and the screening part is the rest, which is negative where the electrons screen the hole better than at the reference. The final state is the one that an SCF with a closed shell reached, and there are no satellites, widths or intensities. Few atoms lie beside a dilute defect, so a shift doesn't show that its peak could be seen. A small v is a vacancy.", "lab_check": "This method missed its lab check, whose mark was a mean miss of 25%. On 36 shifts of a host's atom with one or two known bonds changed, r²SCAN's mean miss was 0.63 eV, or 56% of the measured shifts' mean size (59% in HSE06 and 52% in PBEsol). Of the 34 that were measured at 0.3 eV or more, it gave 33 the right sign and 1 almost no shift, but it gave the smaller shift of Si–H in silicon the wrong sign. All are lines of O, C, Si, Ge or As, so no metal's line was checked, and none was measured at a lone defect in a bulk crystal. They are of the same bond at a surface, at an interface or in a film, where its strain, screening and charge differ. Our shift was too large in 13 of the 14 where our defect was charged (mostly O–H), and too small in 15 of the 22 where it was neutral. On 6 shifts between two forms of a guest, mostly in heavily doped or implanted samples, r²SCAN's mean miss was 2.55 eV (89%), with every sign right. Most of that miss is from two shifts in SiO₂ between forms of opposite charge, which it made about 2.5 times too large.", "known_error": "In our tests in r²SCAN, a cell about twice as large moved 35 shifts at 16 charged defects by a mean 0.02 eV (1.5% of their mean size) and at most 0.08, and 12 shifts at 6 neutral ones by a mean 0.04 eV (6%) and at most 0.15, at a deep defect in silicon. A cutoff of 600 eV with harder PAW files for the light elements moved 20 shifts by a mean 0.01 eV (0.7%). Like atoms' core levels in the perfect cells differ by up to 0.04 eV, and mostly by under 0.01, so a shift of under 0.1 eV means little. Searching 61 defects again, with three times the random moves, found a lower state at 7 of their 183 stable charges (4%).", "notes": ["In r²SCAN 0.45 electrons lie in Bader basins with no nucleus, in the vacancy or in bonds, and no atom's charge counts them.", "H has no core level."], "lines": [{"line": "Y 3d", "atom": "Y3", "which": "the Y whose bonds the defect changes most, or one of several such, which is on or near a site of its own, 2.3 Å from the nearest part of the defect", "neighbours_in_r²SCAN": "5 O at 2.25 to 2.36 Å and 1 H at 2.28 Å", "Bader_charge_in_r²SCAN_e": 2.05, "against": "the line of Y on the same kind of site in the perfect crystal", "shift_eV": {"r²SCAN": -0.74, "HSE06": -0.78, "PBEsol": -0.67}, "shift_from_the_mean_line_of_all_its_sites_eV": {"r²SCAN": -0.66, "HSE06": -0.7, "PBEsol": -0.59}, "agreement_between_methods": "The three methods agree on the sign. They span 0.11 eV, or 15% of their mean size.", "parts_in_r²SCAN_eV": {"initial_state": -0.23, "screening": -0.51}, "alignment_and_images_included_in_r²SCAN_eV": -0.23, "reference_sites_in_r²SCAN": [{"is_this_atom's": true, "share": 0.25, "neighbours": "6 O at 2.28 Å", "Bader_charge_e": 2.21, "shift_from_the_mean_eV": 0.08}, {"share": 0.75, "neighbours": "6 O at 2.25 to 2.33 Å", "Bader_charge_e": 2.2, "shift_from_the_mean_eV": -0.03}]}, {"line": "O 1s", "atom": "O11", "which": "of the O at and around the defect, the one with the largest initial-state shift, which is on or near a site of its own, 2.5 Å from the nearest part of the defect", "neighbours_in_r²SCAN": "4 Y at 2.21 to 2.29 Å", "Bader_charge_in_r²SCAN_e": -1.45, "against": "the line of O in the perfect crystal", "shift_eV": {"r²SCAN": -0.37, "HSE06": -0.38, "PBEsol": -0.34}, "agreement_between_methods": "The three methods agree on the sign. They span 0.04 eV, or 11% of their mean size.", "parts_in_r²SCAN_eV": {"initial_state": -0.39, "screening": 0.02}, "alignment_and_images_included_in_r²SCAN_eV": -0.23, "reference_sites_in_r²SCAN": [{"neighbours": "4 Y at 2.25 to 2.33 Å", "Bader_charge_e": -1.47}]}], "structure_in_r²SCAN": {"shape": "One H lies between the sites, with 4 Y at 2.28 to 2.31 Å and 6 O at 2.53 to 2.60 Å. A 4-fold site of O is empty, 4.10 Å from the H.", "largest_force_eV_per_Å": 0.03, "triplet_above_the_closed_shell_at_this_structure_and_k_point_eV": 0.87, "nearest_and_most_shifted_atoms": {"columns": "atom, x, y and z (Å from the defect's middle), Bader charge (e), and initial-state shift (eV; O 1s and Y 3d) from its own site in the perfect crystal, or for one of the defect's own atoms from its reference", "rows": ["H1 1.472 -1.415 0.196 -0.68 –", "Y2 -2.664 3.050 -1.252 +1.95 -0.08", "Y3 0.169 -0.118 -1.159 +2.05 -0.23", "Y4 2.603 -2.903 -1.149 +2.19 -0.23", "Y5 2.949 -0.053 1.338 +2.19 -0.19", "Y6 0.114 -2.539 1.696 +2.19 -0.20", "Y7 -2.351 -0.011 1.466 +1.84 -0.33", "Y8 0.028 2.713 1.105 +2.05 -0.27", "O9 3.963 -1.359 -0.243 -1.45 -0.38", "O10 1.014 -3.907 0.158 -1.45 -0.38", "O11 1.423 -0.960 2.704 -1.45 -0.39", "O12 -1.124 -1.440 0.163 -1.47 -0.26", "O13 1.375 1.179 0.273 -1.47 -0.25", "O14 1.554 -1.373 -2.403 -1.45 -0.25", "O15 -1.369 4.273 0.240 -1.48 -0.11", "O16 -1.027 1.523 2.688 -1.48 -0.20", "Y17 5.347 0.045 -1.244 +2.21 -0.31", "Y18 0.017 -5.295 -1.246 +2.20 -0.33", "Y19 0.020 0.036 4.093 +2.20 -0.35", "O20 -1.345 -4.219 2.561 -1.47 -0.32"]}, "primitive_cell_Å": ["5.3045 5.3045 5.3045", "5.3045 -5.3045 -5.3045", "-5.3045 5.3045 -5.3045"], "supercell_matrix": [[-1, 1, 0], [0, -1, 1], [1, 2, 1]], "nearest_image_Å": 15}, "run_times": ["r²SCAN relaxation in VASP, with core levels and a triplet's single point (160 atoms): 1,184 s on 16 vCPUs (AMD EPYC).", "r²SCAN relaxation of the perfect cell in VASP, with core levels and Bader charges (160 atoms): 566 s on 16 vCPUs (AMD EPYC).", "r²SCAN single point in VASP, and its Bader charges in critic2, 2 runs (160 atoms): 549 to 779 s each on 16 vCPUs (AMD EPYC).", "r²SCAN single points without a core hole and with each, in VASP, from a semilocal warm-up, 3 runs (160 atoms): 897 to 3,636 s each on 16 vCPUs (AMD EPYC).", "HSE06 single point without a core hole, in VASP, from a semilocal warm-up, 2 runs (160 atoms): 3,484 to 3,844 s each on 16 vCPUs (AMD EPYC).", "HSE06 single point with a core hole, in VASP, from a semilocal warm-up, 5 runs (160 atoms): 2,679 to 4,234 s each on 16 vCPUs (AMD EPYC, Intel Xeon).", "PBEsol single points without a core hole and with each, in VASP, from a semilocal warm-up, 3 runs (160 atoms): 494 to 1,552 s each on 16 vCPUs (AMD EPYC).", "PBEsol single point without a core hole, in VASP, from a semilocal warm-up (160 atoms): 256 s on 16 vCPUs (AMD EPYC)."]}